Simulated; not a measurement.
{"formula": "C11H16BrClNOPt", "space_group": "P-1", "property": "refractive index and optical absorption", "method": {"name": "r²SCAN+rVV10 by independent particles, moved to HSE06's gap, without excitons, local fields, phonons or spin–orbit coupling", "program": "dft", "known_error": "In our tests on three crystals of molecules or rare-gas atoms the refractive index was 6 to 9% too high, partly because their relaxed cells are denser than the measured ones."}, "notes": ["If p, d or f levels of Pt form a band edge, spin–orbit coupling mixes them, which can brighten a weak or forbidden transition, though not one that parity forbids, and can shrink the spread between polarisations.", "If this gap lies between the filled and the empty d levels of Pt, excitations within that shell can absorb light far below it.", "The onsets rest on HSE06's gap, which is too narrow in such crystals, and leave out excitons, which lower a real edge and so take back much of that error, or reverse it. In our two tests, that gap lay 0.3 and 0.4 eV above the measured edge of absorption.", "Coordinates of k are in the reciprocal axes of the conventional cell.", "The remaining notes are on the crystal's structure and ground state.", "In a crystal of molecules, the gap in r²SCAN+rVV10 was typically 35 to 45% narrower than by G₀W₀ in our tests.", "With spin–orbit coupling a gap in r²SCAN+rVV10 is usually too narrow, so it needn't be nearer the real one than the gap without."], "caution": "Some of these results are doubtful; see the notes after them.", "values": {"refractive_index_at_long_wavelengths": 1.8, "electronic_permittivity": 3.25, "refractive_index_at_589_nm": 1.85, "refractive_index_at_589_nm_by_polarisation": {"at 55° from b": 1.75, "at 18° from c": 1.86, "at 33° from a": 1.92}, "birefringence_at_long_wavelengths": 0.148, "birefringence_at_589_nm": 0.166, "abbe_number": 25, "onset_of_direct_absorption_at_1_per_μm_eV": 3.7, "onset_above_band_gap_eV": 0.16, "onset_of_direct_absorption_at_10_per_μm_eV": 4.28, "direct_absorption_at_589_nm_per_μm": 0, "efficiency_of_an_ideal_solar_cell_0.5_μm_thick_by_direct_absorption_percent": 0.7}, "structure": {"cell": {"a": 8.252, "b": 8.35, "c": 10.678, "alpha": 102.68, "beta": 92.36, "gamma": 114.28}, "sites": [["N", "2i", 0.2192, 0.0844, 0.343], ["H", "2i", 0.0439, 0.7091, 0.5598], ["H", "2i", 0.0679, 0.7101, 0.7966], ["H", "2i", 0.1027, 0.1556, 0.062], ["H", "2i", 0.1437, 0.1599, 0.5204], ["H", "2i", 0.1345, 0.517, 0.9196], ["H", "2i", 0.1524, 0.224, 0.8659], ["H", "2i", 0.1851, 0.4761, 0.0682], ["H", "2i", 0.2342, 0.5739, 0.5288], ["H", "2i", 0.2783, 0.4198, 0.721], ["H", "2i", 0.3068, 0.1225, 0.6783], ["H", "2i", 0.3387, 0.769, 0.6634], ["H", "2i", 0.3563, 0.6295, 1.0038], ["H", "2i", 0.3624, 0.3175, 0.9648], ["H", "2i", 0.4447, 0.623, 0.6119], ["H", "2i", 0.4903, 0.5284, 0.819], ["H", "2i", 0.4752, 0.7581, 0.2293], ["Pt", "2i", 0.3514, 0.9473, 0.4251], ["C", "2i", 0.0117, 0.2318, 0.2428], ["C", "2i", 0.0244, 0.2333, 0.3731], ["C", "2i", 0.1057, 0.1576, 0.1636], ["C", "2i", 0.1293, 0.1598, 0.4192], ["C", "2i", 0.207, 0.086, 0.2184], ["C", "2i", 0.2355, 0.5004, 0.9779], ["C", "2i", 0.2774, 0.3487, 0.9016], ["C", "2i", 0.3624, 0.6848, 0.5795], ["C", "2i", 0.3694, 0.399, 0.7861], ["C", "2i", 0.4224, 0.2563, 0.712], ["C", "2i", 0.4546, 0.7936, 0.4872], ["O", "2i", 0.4959, 0.3155, 0.6015], ["Br", "2i", 0.3343, 0.9844, 0.1095], ["Cl", "2i", 0.0947, 0.6796, 0.3138]], "relaxed_in": "r²SCAN+rVV10", "starting_structure": "a measured one from the Crystallography Open Database"}, "ground_state": {"method": "r²SCAN+rVV10", "program": "dft", "energy_above_hull_meV_per_atom": 197, "magnetic_order": "none"}, "notes_on_the_results": {"notes": ["Every transition is moved up by 0.90 eV, which makes the least direct gap 3.54 eV, as in HSE06. That is also its band gap.", "The transition across r²SCAN+rVV10's least direct gap, at the zone-boundary point k = (0.5, −0.5, 0.5), is weak: its Kane energy 2|p|²/m is 0.01 eV, as a mean over polarisations. The first transition at that point whose mean Kane energy is 1 eV or more lies 2.34 eV higher.", "Some polarisation reaches 1 per μm at 3.55 eV, and at 4.07 eV all of them do, a spread of 0.52 eV. The first polarisation lies at 30° from a and the last at 41° from b, 58° apart. In between, the strongest absorption falls back to 0.82 per μm, at 3.66 eV.", "Up to 11 eV, the mean ε₂, smoothed by 0.1 eV, has 5 peaks, of which the lowest in energy and the most prominent are 0.96 at 4.4 eV, 2.3 at 5.3 eV, 3.4 at 5.9 eV and 2.7 at 7.0 eV.", "Spin–orbit coupling, which is left out, narrows the least direct gap by 0.14 eV, and may move the onsets by as much."]}, "run_times": {"this_property": ["HSE06 single point with band energies (64 atoms, 18 k-points, bands at 6 k-points): 57 s on 32 vCPUs (Intel Xeon).", "r²SCAN+rVV10 single point with independent-particle optics (64 atoms, 36 k-points, 269 bands, k·p interpolation between the k-points): 1.8 min on 16 vCPUs (Intel Xeon).", "r²SCAN+rVV10 single point with independent-particle optics (64 atoms, 36 k-points, 1 k-point for the optics, 100 empty bands): 73 s on 16 vCPUs (Intel Xeon).", "Together these used 78 vCPU-minutes."]}}